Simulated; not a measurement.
{"formula": "Ca2MgZn", "space_group": "Cmcm", "property": "relaxed structure and formation energy", "method": {"name": "r²SCAN", "program": "dft", "known_error": "On alloys and other crystals with few anions or none in our tests, it missed measured formation enthalpies by 0.05 eV per atom and volumes by 1.5% on average. Its competing phases and elements may have used any of our builds. Put on one zero, their energies agreed within 0.13 meV per atom in nine of ten, but about one magnetic run in fifty ended in another state."}, "notes": ["A learned potential took the relaxation's first steps, and DFT finished it. No distortion of lower symmetry was looked for, except any that an order of spins or orbitals brings, so the crystal may be unstable against one.", "The hull is built from a list of measured and predicted phases of these elements, in the same method. Most of those were relaxed by a learned potential and then loosely by DFT, which in a few left the potential's cell as it was.", "The states at the Fermi level are averaged over about 0.1 eV.", "The formation energy is relative to fcc Ca, hcp Mg and hcp Zn.", "Our list of phases has no other structure of this formula, so none was compared."], "structure": {"cell": {"a": 9.544, "b": 7.869, "c": 5.95}, "sites": [["Ca", "8g", 0.1814, 0.3569, 0.25], ["Mg", "4a", 0, 0, 0], ["Zn", "4c", 0, 0.6966, 0.25]], "relaxed_in": "r²SCAN", "before_relaxation": {"source": "a calculated one from the Alexandria database", "space_group": "Cmcm", "cell": {"a": 9.542, "b": 7.916, "c": 5.96}, "sites": [["Ca", "8g", 0.1826, 0.3562, 0.25], ["Mg", "4a", 0, 0, 0], ["Zn", "4c", 0, 0.6911, 0.25]]}}, "values": {"formation_energy_eV_per_atom": -0.165, "energy_above_hull_meV_per_atom": 11, "cohesive_energy_eV_per_atom": 2.0, "band_gap_eV": 0.0, "states_at_fermi_level_per_eV_per_atom": 0.71, "unenhanced_sommerfeld_coefficient_mJ_per_K2_per_mol_of_atoms": 1.68, "density_g_per_cm3": 2.52, "volume_Å3_per_atom": 27.93, "magnetic_order": "none", "dimensions_of_bonding": 3, "is_polar": false, "nearest_neighbours_Å": {"Mg–Zn": 2.81, "Ca–Zn": 3.19}, "neighbours": {"Ca": "4 Zn (1 at 3.19, 1 at 3.29 and 2 at 3.47 Å), 5 Ca (1 at 3.46, 2 at 3.66 and 2 at 3.73 Å) and 4 Mg (2 at 3.57 and 2 at 3.62 Å)", "Mg": "2 Zn at 2.81 Å, 2 Mg at 2.97 Å and 8 Ca (4 at 3.57 and 4 at 3.62 Å) [icosahedron]", "Zn": "2 Mg at 2.81 Å (64° apart) and 8 Ca (2 at 3.19, 2 at 3.29 and 4 at 3.47 Å)"}, "lowest_mixture_of_other_formulas": [{"formula": "Ca5Zn3", "space_group": "I4/mcm", "share_of_atoms": 0.5, "formation_energy_eV_per_atom": -0.191, "structure_is_from": "the Materials Project"}, {"formula": "CaMg2", "space_group": "P6_3/mmc", "share_of_atoms": 0.375, "formation_energy_eV_per_atom": -0.131, "structure_is_from": "the Materials Project"}, {"formula": "CaZn", "space_group": "Pnma", "share_of_atoms": 0.125, "formation_energy_eV_per_atom": -0.252, "structure_is_by_analogy": true}], "energy_above_that_mixture_meV_per_atom": 11}, "notes_on_the_results": {"notes": ["The relaxed crystal is itself among the listed phases, one from Alexandria.", "No lower state came from starting with parallel or opposed spins. The first, coarse run had moments, which died in the relaxation."]}, "run_times": {"relaxation_and_ground_state": ["The learned potential PET-MAD, first guess at the structure, which DFT may not use (8 atoms): 18 s on 4 vCPUs (AMD EPYC).", "r²SCAN single point, 9 runs: from 6 s (8 atoms, 160 k-points, light settings) to 1.8 min (8 atoms, 150 k-points, spin-polarised, light settings) on 4 vCPUs, summing to 4.5 min.", "r²SCAN single point, 2 runs (spin-polarised, light settings): 9 s (16 atoms, 80 k-points) and 13 s (8 atoms, 150 k-points) on 16 vCPUs.", "r²SCAN relaxation, 3 runs (8 atoms, 4 steps): from 46 s (180 k-points, spin-polarised) to 95 s (420 k-points) on 4 vCPUs, summing to 3.2 min.", "r²SCAN single point with band energies (8 atoms, 200 k-points, bands at 197 k-points): 17 s on 4 vCPUs (Intel Xeon 6975P-C).", "Together these used 39 vCPU-minutes."]}}